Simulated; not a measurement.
{"formula": "La3PtBi", "space_group": "Cmcm", "property": "electric field gradients and quadrupole couplings", "method": {"name": "r²SCAN+rVV10", "program": "dft", "known_error": "These runs use the DFT code's usual PAW data, as the ground state did."}, "notes": ["Spin–orbit coupling is left out, which can move the gradients at and beside Pt and Bi. In our tests it moved some heavy elements' by next to nothing, and Bi's in Bi₂Se₃ by over half.", "We haven't compared a gradient at Pt with measurement, so the known error doesn't cover it.", "The gradients are those of the magnetic state, whose order, uneven filling of the orbitals or slight distortion can give a site a gradient or an asymmetry that the structure's symmetry forbids. Where it makes a site's atoms differ, the largest is given. An NQR line leaves out the hyperfine field of that order, which would split it.", "The remaining notes are on the crystal's structure and ground state.", "r²SCAN+rVV10 can give a metal moments that are too large, or that the real one lacks, and can choose the wrong order."], "caution": "Some of these results are doubtful; see the notes after them.", "values": {"sites": {"La1": {"Vzz_1e21_V_per_m2": 2.16, "asymmetry": 0.18, "isotope": "139La", "quadrupole_coupling_size_MHz": 10.8, "highest_NQR_line_MHz": 2.3}, "La2": {"Vzz_1e21_V_per_m2": 11.2, "asymmetry": 0.36, "isotope": "139La", "quadrupole_coupling_size_MHz": 55.9, "highest_NQR_line_MHz": 11.8}, "Pt": {"Vzz_1e21_V_per_m2": 35.3, "asymmetry": 0.01}, "Bi": {"Vzz_1e21_V_per_m2": -2.61, "asymmetry": 0.43, "Vzz_axis": "along a", "isotope": "209Bi", "quadrupole_coupling_size_MHz": 26.7, "highest_NQR_line_MHz": 4.38}}}, "structure": {"cell": {"a": 4.662, "b": 12.165, "c": 11.105}, "sites": [["La", "4c", 0, 0.0475, 0.25], ["La", "8f", 0, 0.3485, 0.0432], ["Pt", "4a", 0, 0, 0], ["Bi", "4c", 0, 0.7541, 0.25]], "relaxed_in": "r²SCAN+rVV10", "starting_structure": "a calculated one from the Open Quantum Materials Database"}, "ground_state": {"method": "r²SCAN+rVV10", "program": "dft", "energy_above_hull_meV_per_atom": 59, "magnetic_order": "ferromagnetic", "kind_of_order_is_decided_in_this_method": false}, "notes_on_the_results": {"notes": ["The gradients are for atoms at rest. Vzz is the tensor's principal value of largest size. A coupling is the size of eQVzz/h, for the isotope's tabulated quadrupole moment Q (Stone, IAEA, INDC(NDS)-0833, 2021, and for Bi arXiv:2503.19488). A site's number counts its element's sites in the structure's order.", "By Löwdin's projections in the DFT code, Bi's p orbital along the axis of Vzz holds 1.28 electrons, and the two across it 1.26 each on average. These counts move charge from anions to cations, so they compare only between sites with like neighbours, and to about 0.03 electron. In our tests an imbalance of under 0.2 electron followed the gradient poorly.", "The gradient at Pt is what is left of large parts that cancel.", "At La1, La2 and Pt, a coarser mesh of k-points may change the gradient by up to a quarter, or by 0.04 × 10²¹ V/m² where it is small.", "The remaining notes are on the crystal's structure and ground state.", "Another structure of this formula, one from Alexandria in space group Pnma, lies 48 meV per atom below the crystal."]}, "run_times": {"this_property": ["r²SCAN+rVV10 single point with electric field gradients (10 atoms, 1,280 k-points, spin-polarised): 5.3 min on 16 vCPUs (Intel Xeon).", "r²SCAN+rVV10 single point with electric field gradients on a coarser k-mesh as a check (10 atoms, 640 k-points, spin-polarised): 2.2 min on 16 vCPUs (Intel Xeon).", "r²SCAN+rVV10 single point (10 atoms, 288 k-points, spin-polarised): 38 s on 16 vCPUs (AMD EPYC).", "Together these used 2.2 vCPU-hours."]}}